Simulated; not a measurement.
{"formula": "Rb3TlMn2Br8", "space_group": "P-3m1", "property": "band gap", "method": {"name": "HSE06, without phonons or spin–orbit coupling, but for the values that name the coupling", "program": "dft", "known_error": "In our tests on 44 magnetic insulators of 3d metals, HSE06 missed the measured gap, mostly an edge of absorption, by 0.7 eV on average, and was usually too wide."}, "notes": ["Excitations within a partly filled d shell can absorb light far below this gap.", "That is with the moments along c, and is only an estimate, since a magnet's band edges may be other states in the two methods.", "The remaining notes are on the crystal's structure and ground state.", "r²SCAN+U+rVV10 can choose the wrong magnetic order, or give one to a crystal that really has none."], "structure": {"cell": {"a": 7.913, "c": 9.783}, "sites": [["Rb", "1a", 0, 0, 0], ["Rb", "2d", "1/3", "2/3", 0.4091], ["Tl", "1b", 0, 0, 0.5], ["Mn", "2d", "1/3", "2/3", 0.8281], ["Br", "2d", "1/3", "2/3", 0.0768], ["Br", "6i", 0.17, 0.83, 0.7109]], "relaxed_in": "r²SCAN+U+rVV10 (U = 1.7 eV on Mn)", "starting_structure": "a calculated one from the Alexandria database"}, "values": {"band_gap_eV": 4.43, "gap_type": "indirect", "valence_top_at": "K", "conduction_bottom_at": "M", "least_direct_gap_eV": 4.49, "least_direct_gap_at": "M", "band_gap_with_spin_orbit_eV": 4.18, "sizes_of_the_largest_moments_within_atomic_spheres_μB": {"Mn": 4.37}}, "ground_state": {"method": "r²SCAN+U+rVV10", "program": "dft", "energy_above_hull_meV_per_atom": 96, "band_gap_eV": 3.9, "band_gap_with_spin_orbit_eV": 3.65, "magnetic_order": "antiferromagnetic"}, "notes_on_the_results": {"notes": ["At their nearest, the two edges' k-points lie 0.26 Å⁻¹ apart.", "The gap with spin–orbit coupling is HSE06's, less the 0.25 eV that the coupling takes from the gap in r²SCAN+U+rVV10 on this structure."]}, "run_times": {"this_property": ["HSE06 single point with band energies (14 atoms, 18 k-points, bands at 3 k-points, spin-polarised): 85 s on 16 vCPUs (Intel Xeon)."]}}